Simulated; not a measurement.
{"formula": "CsCdRhBr6", "space_group": "P312", "property": "relaxed structure and formation energy", "method": {"name": "r²SCAN+rVV10", "program": "dft"}, "notes": ["A learned potential took the relaxation's first steps, and DFT finished it. No distortion of lower symmetry was looked for, except any that an order of spins or orbitals brings, so the crystal may be unstable against one.", "The hull is built from a list of measured and predicted phases of these elements, in the same method. Most of those were relaxed by a learned potential and then loosely by DFT, which in a few left the potential's cell as it was.", "In our tests the cohesive energies of 22 transition metals missed by 0.4 eV per atom on average, and a compound carries its elements' errors in proportion.", "The formation energy is relative to bcc Cs, hcp Cd, fcc Rh and solid Br₂.", "Our list of phases has no other structure of this formula, so none was compared.", "In our tests on compounds of Rh, Ir, Pd, Pt or Au with oxygen or a halogen, the gap in r²SCAN+rVV10 was typically 30 to 50% narrower than HSE06's, which may itself be too wide."], "structure": {"cell": {"a": 6.788, "c": 8.079}, "sites": [["Cs", "1a", 0, 0, 0], ["Cd", "1d", "1/3", "2/3", 0.5], ["Rh", "1f", "2/3", "1/3", 0.5], ["Br", "6l", 0.3749, 0.0304, 0.6811]], "relaxed_in": "r²SCAN+rVV10", "before_relaxation": {"source": "a calculated one from the Alexandria database", "space_group": "P312", "cell": {"a": 6.976, "c": 8.117}, "sites": [["Cs", "1a", 0, 0, 0], ["Cd", "1d", "1/3", "2/3", 0.5], ["Rh", "1f", "2/3", "1/3", 0.5], ["Br", "6l", 0.3824, 0.0323, 0.6811]]}}, "values": {"formation_energy_eV_per_atom": -1.018, "energy_above_hull_meV_per_atom": 64, "cohesive_energy_eV_per_atom": 2.89, "band_gap_eV": 2.04, "gap_is_direct": false, "least_direct_gap_eV": 2.08, "density_g_per_cm3": 4.26, "volume_Å3_per_atom": 35.81, "magnetic_order": "none", "dimensions_of_bonding": 3, "is_polar": false, "nearest_neighbours_Å": {"Rh–Br": 2.49, "Cd–Br": 2.76, "Cs–Br": 3.55}, "neighbours": {"Cs": "6 Br at 3.55 Å", "Cd": "6 Br at 2.76 Å [CdBr₆ octahedron, angles 78 to 95°]", "Rh": "6 Br at 2.49 Å [RhBr₆ octahedron]", "Br": "1 Rh at 2.49 Å, 1 Cd at 2.76 Å (Rh–Br–Cd 96°) and 1 Cs at 3.55 Å"}, "shortest_distances_of_other_pairs_Å": {"Cd–Rh": 3.92}, "lowest_mixture_of_other_formulas": [{"formula": "Cs3Rh2Br9", "space_group": "P6_3/mmc", "share_of_atoms": 0.518, "formation_energy_eV_per_atom": -1.253, "structure_is_from": "Alexandria"}, {"formula": "CdBr2", "space_group": "P6_3mc", "share_of_atoms": 0.333, "formation_energy_eV_per_atom": -1.048, "structure_is_from": "the Materials Project"}, {"formula": "RhBr3", "space_group": "C2/m", "share_of_atoms": 0.148, "formation_energy_eV_per_atom": -0.563, "structure_is_from": "the Materials Project"}], "energy_above_that_mixture_meV_per_atom": 64}, "notes_on_the_results": {"notes": ["Through its 6 Br, Cd shares edges with 3 Rh. Through its 6 Br, Rh shares edges with 3 Cd. That count leaves out Cs.", "No moments survive from a start with parallel spins.", "The band gap is indirect, from M to a point near k = (0.67, −0.33, 0.1). The least direct gap lies at a point near k = (0.44, −0.22, 0.32). Here k is in the reciprocal axes of the conventional cell."], "on_the_method": {"known_error": "On compounds with a large volume per atom in our tests, it missed measured formation enthalpies by 0.06 eV per atom and volumes by 1.7% on average. Its competing phases and elements may have used any of our builds. Put on one zero, their energies agreed within 0.13 meV per atom in nine of ten, but about one magnetic run in fifty ended in another state."}}, "run_times": {"relaxation_and_ground_state": ["The learned potential PET-MAD, first guess at the structure, which DFT may not use (9 atoms): 13 s on 4 vCPUs (AMD EPYC).", "r²SCAN+rVV10 single point (9 atoms, 48 k-points, spin-polarised): 15 s on 4 vCPUs (Intel Xeon).", "r²SCAN+rVV10 relaxation (9 atoms, 48 k-points, 6 steps): 20 s on 4 vCPUs (Intel Xeon).", "r²SCAN+rVV10 relaxation (9 atoms, 150 k-points, 2 steps): 6 s on 16 vCPUs (AMD EPYC).", "r²SCAN+rVV10 single point with band energies, 4 runs (9 atoms, 48 k-points): from 14 s (bands at 21 k-points) to 25 s (bands at 45 k-points) on 4 vCPUs (Intel Xeon), summing to 81 s.", "Together these used 10 vCPU-minutes."]}}